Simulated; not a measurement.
{"formula": "BaCaSe2", "space_group": "P6_3/mmc", "property": "relaxed structure and formation energy", "method": {"name": "r²SCAN+rVV10", "program": "dft"}, "notes": ["A learned potential took the relaxation's first steps, and DFT finished it. No distortion of lower symmetry was looked for, except any that an order of spins or orbitals brings, so the crystal may be unstable against one.", "The hull is built from a list of measured and predicted phases of these elements, in the same method. Most of those were relaxed by a learned potential and then loosely by DFT, which in a few left the potential's cell as it was.", "The formation energy is relative to bcc Ba, fcc Ca and trigonal Se.", "Our list of phases has no other structure of this formula, so none was compared.", "The gap in r²SCAN+rVV10 is typically 20 to 30% too narrow, by our tests."], "values": {"formation_energy_eV_per_atom": -2.307, "energy_above_hull_meV_per_atom": 59, "cohesive_energy_eV_per_atom": 4.77, "band_gap_eV": 2.09, "gap_is_direct": false, "least_direct_gap_eV": 2.79, "density_g_per_cm3": 4.58, "volume_Å3_per_atom": 30.39, "magnetic_order": "none", "dimensions_of_bonding": 3, "is_polar": false, "nearest_neighbours_Å": {"Ca–Se": 3.0, "Ba–Se": 3.25}, "neighbours": {"Ba": "6 Se at 3.25 Å [BaSe₆ trigonal prism]", "Ca": "6 Se at 3.00 Å [CaSe₆ octahedron, angles 87 to 93°]", "Se": "3 Ca at 3.00 Å and 3 Ba at 3.25 Å"}, "lowest_mixture_of_other_formulas": [{"formula": "BaSe", "space_group": "Fm-3m", "share_of_atoms": 0.5, "formation_energy_eV_per_atom": -2.395, "structure_is_from": "the Materials Project"}, {"formula": "CaSe", "space_group": "Fm-3m", "share_of_atoms": 0.5, "formation_energy_eV_per_atom": -2.337, "structure_is_from": "the Materials Project"}], "energy_above_that_mixture_meV_per_atom": 59}, "structure": {"cell": {"a": 4.357, "c": 14.788}, "sites": [["Ba", "2c", "1/3", "2/3", 0.25], ["Ca", "2a", 0, 0, 0], ["Se", "4f", "1/3", "2/3", 0.6109]], "relaxed_in": "r²SCAN+rVV10", "before_relaxation": {"source": "a calculated one from the Alexandria database", "space_group": "P6_3/mmc", "cell": {"a": 4.414, "c": 14.897}, "sites": [["Ba", "2c", "1/3", "2/3", 0.25], ["Ca", "2a", 0, 0, 0], ["Se", "4f", "1/3", "2/3", 0.6107]]}}, "notes_on_the_results": {"notes": ["Through its 6 Se, Ba shares edges with 6 Ba and 6 Ca, and corners with 6 Ca. Through its 6 Se, Ca shares edges with 6 Ba and 6 Ca, and corners with 6 Ba.", "No moments survive from a start with parallel spins.", "The band gap is indirect, from Γ to M. The least direct gap lies at M."], "on_the_method": {"known_error": "On compounds with a large volume per atom in our tests, it missed measured formation enthalpies by 0.06 eV per atom and volumes by 1.7% on average. Its competing phases and elements may have used any of our builds. Put on one zero, their energies agreed within 0.13 meV per atom in nine of ten, but about one magnetic run in fifty ended in another state."}}, "run_times": {"relaxation_and_ground_state": ["The learned potential PET-MAD, first guess at the structure, which DFT may not use (8 atoms): 10 s on 4 vCPUs (AMD EPYC).", "r²SCAN+rVV10 single point, 2 runs (8 atoms): 10 s (243 k-points) and 12 s (54 k-points, spin-polarised) on 4 vCPUs (AMD EPYC).", "r²SCAN+rVV10 relaxation (8 atoms, 54 k-points, 5 steps): 13 s on 4 vCPUs (AMD EPYC).", "r²SCAN+rVV10 single point with band energies, 2 runs (8 atoms, 54 k-points): 10 s (bands at 8 k-points) and 13 s (bands at 47 k-points) on 4 vCPUs (AMD EPYC).", "Together these used 4.5 vCPU-minutes."]}}